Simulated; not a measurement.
{"formula": "La3YIn12", "space_group": "P4/mmm", "property": "relaxed structure and formation energy", "method": {"name": "r²SCAN", "program": "dft", "known_error": "On alloys and other crystals with few anions or none in our tests, it missed measured formation enthalpies by 0.05 eV per atom and volumes by 1.5% on average. Its competing phases and elements may have used any of our builds. Put on one zero, their energies agreed within 0.13 meV per atom in nine of ten, but about one magnetic run in fifty ended in another state."}, "notes": ["A learned potential took the relaxation's first steps, and DFT finished it. No distortion of lower symmetry was looked for, except any that an order of spins or orbitals brings, so the crystal may be unstable against one.", "The hull is built from a list of measured and predicted phases of these elements, in the same method. Most of those were relaxed by a learned potential and then loosely by DFT, which in a few left the potential's cell as it was.", "In our tests the cohesive energies of 22 transition metals missed by 0.4 eV per atom on average, and a compound carries its elements' errors in proportion.", "The states at the Fermi level are averaged over about 0.1 eV.", "A label such as La1 counts that element's sites, in the structure's order.", "The formation energy is relative to double hcp La, hcp Y (ferromagnetic in r²SCAN, unlike the real metal; the moments lower that metal by about 40 meV per Y atom) and tetragonal In.", "Our list of phases has no other structure of this formula, so none was compared."], "values": {"formation_energy_eV_per_atom": -0.573, "energy_above_hull_meV_per_atom": 8, "cohesive_energy_eV_per_atom": 3.37, "band_gap_eV": 0.0, "states_at_fermi_level_per_eV_per_atom": 0.54, "unenhanced_sommerfeld_coefficient_mJ_per_K2_per_mol_of_atoms": 1.27, "density_g_per_cm3": 7.38, "volume_Å3_per_atom": 26.5, "magnetic_order": "none", "dimensions_of_bonding": 3, "is_polar": false, "nearest_neighbours_Å": {"In–In": 3.27, "Y–In": 3.27, "La–In": 3.35}, "neighbours": {"La1 and La2": "12 In at 3.35 to 3.38 Å [cuboctahedron]", "Y": "12 In (8 at 3.27 and 4 at 3.35 Å) [cuboctahedron]", "In1 and In3": "4 La at 3.35 Å and 8 In at 3.34 to 3.40 Å [cuboctahedron]", "In2": "8 In at 3.27 Å and 4 Y at 3.35 Å [cuboctahedron]", "In4": "8 In (2 at 3.34, 4 at 3.35 and 2 at 3.37 Å) and 4 La (2 at 3.37 and 2 at 3.38 Å) [cuboctahedron]", "In5": "2 Y at 3.27 Å, 8 In (2 at 3.27, 4 at 3.35 and 2 at 3.40 Å) and 2 La at 3.36 Å [cuboctahedron]"}, "lowest_mixture_of_other_formulas": [{"formula": "LaIn3", "space_group": "P6_3/mmc", "share_of_atoms": 0.75, "formation_energy_eV_per_atom": -0.598, "structure_is_by_analogy": true}, {"formula": "YIn3", "space_group": "Pm-3m", "share_of_atoms": 0.25, "formation_energy_eV_per_atom": -0.528, "structure_is_from": "the Materials Project"}], "energy_above_that_mixture_meV_per_atom": 8}, "structure": {"cell": {"a": 4.738, "c": 18.887}, "sites": [["La", "1a", 0, 0, 0], ["La", "2g", 0, 0, 0.2548], ["Y", "1b", 0, 0, 0.5], ["In", "1c", 0.5, 0.5, 0], ["In", "1d", 0.5, 0.5, 0.5], ["In", "2h", 0.5, 0.5, 0.2515], ["In", "4i", 0, 0.5, 0.1271], ["In", "4i", 0, 0.5, 0.3806]], "relaxed_in": "r²SCAN", "before_relaxation": {"source": "a calculated one from the Alexandria database", "space_group": "P4/mmm", "cell": {"a": 4.752, "c": 19.035}, "sites": [["La", "1a", 0, 0, 0], ["La", "2g", 0, 0, 0.2545], ["Y", "1b", 0, 0, 0.5], ["In", "1c", 0.5, 0.5, 0], ["In", "1d", 0.5, 0.5, 0.5], ["In", "2h", 0.5, 0.5, 0.2511], ["In", "4i", 0, 0.5, 0.1269], ["In", "4i", 0, 0.5, 0.38]]}}, "notes_on_the_results": {"notes": ["The relaxed crystal is itself among the listed phases, one from Alexandria.", "No lower state came from starting with parallel or opposed spins."]}, "run_times": {"relaxation_and_ground_state": ["The learned potential PET-MAD, first guess at the structure, which DFT may not use (16 atoms): 9 s on 4 vCPUs (Intel Xeon).", "r²SCAN single point, 8 runs (16 atoms): from 11 s (72 k-points, light settings) to 25 s (32 k-points, spin-polarised) on 4 vCPUs (AMD EPYC), summing to 2.6 min.", "r²SCAN single point, 6 runs: from 12 s (32 atoms, 49 k-points, spin-polarised, light settings) to 27 s (32 atoms, 64 k-points, spin-polarised, light settings) on 16 vCPUs (AMD EPYC), summing to 1.9 min.", "r²SCAN relaxation (16 atoms, 98 k-points, 5 steps): 14 s on 16 vCPUs (AMD EPYC).", "r²SCAN single point with band energies (16 atoms, 144 k-points, bands at 75 k-points): 20 s on 16 vCPUs (AMD EPYC).", "Together these used 51 vCPU-minutes."]}}